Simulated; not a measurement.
{"formula": "KYO2", "space_group": "R-3m", "property": "band gap under pressure", "method": {"name": "r²SCAN, from cells of slightly less and more volume with the shape and atoms relaxed, at 0 K", "program": "dft", "known_error": "In our tests of r²SCAN on nine mostly stiff crystals without moments, the gap's dE/d ln V was on average 1.0 eV from the measured one and its dE/dP 7 meV per GPa, though a soft crystal's error per GPa can be many times that."}, "notes": ["The remaining notes are on the crystal's structure and ground state.", "The gap in r²SCAN is typically 20 to 30% too narrow, by our tests."], "caution": "Some of these results are doubtful; see the notes after them.", "values": {"gap_slope_with_pressure_meV_per_GPa": 2.4, "gap_slope_with_log_volume_eV": -0.21, "least_direct_gap_slope_with_log_volume_eV": null, "hydrostatic_bulk_modulus_GPa": 87.2}, "structure": {"cell": {"a": 3.456, "c": 18.581}, "sites": [["K", "3a", 0, 0, 0], ["Y", "3b", 0, 0, 0.5], ["O", "6c", 0, 0, 0.2288]], "relaxed_in": "r²SCAN", "starting_structure": "a calculated one from the Materials Project"}, "ground_state": {"method": "r²SCAN", "program": "dft", "energy_above_hull_meV_per_atom": 0, "band_gap_eV": 4.55, "magnetic_order": "none"}, "notes_on_the_results": {"notes": ["With 2% less and more volume (steps of 0.02 in ln V), and the shape and atoms relaxed, the pressure changes by +1.82 and −1.66 GPa, which is a bulk modulus of 87.2 GPa. Each 1% of volume changes a by 0.27% and c by 0.46%.", "The r²SCAN gap changes by +3 meV when squeezed and by −6 meV when stretched, so dE/d ln V is −0.21 eV and dE/dP is 2.4 meV per GPa. The two sides differ, so that slope is rough.", "The least direct gap changes by −8 meV when squeezed and by −50 meV when stretched. Those make no single slope. The squeezed side alone gives a dE/d ln V of 0.39 eV and the stretched side −2.48, and neither counts as a result.", "A slope of under 1 eV in the volume is within the method's error, so even its sign is unsure."]}, "run_times": {"this_property": ["r²SCAN relaxation in a fixed cell, 5 runs (4 atoms, 578 k-points): from 6 s (1 step) to 17 s (3 steps) on 4 vCPUs (AMD EPYC), summing to 51 s.", "r²SCAN single point with band energies, 3 runs (4 atoms, 196 k-points, bands at 57 k-points): 5 to 6 s each on 4 vCPUs (AMD EPYC), summing to 16 s.", "Together these used 4.5 vCPU-minutes."]}}